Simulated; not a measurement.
{"formula": "Cu2HgSiTe3Se", "space_group": "Cm", "property": "point defect", "of": {"defect": "Te vacancy", "site": ["Te", "2a", 0.6368, 0, 0.2091]}, "method": {"name": "DD-RSH-CAM supercell at one k-point, with the atoms held where r²SCAN+rVV10 left them after a search in PBEsol, and corrected for its size", "program": "VASP 6.6.1, with our DFT code for the band gap and the permittivities, and pydefect 0.10.1 for the correction", "known_error": "Seven anion vacancies' levels were 0.2 eV from measured ones on average."}, "notes": ["Those differ slightly, which adds to the error of any difference between the runs, and can by itself fail a check.", "Charges from +2 to −2 were calculated, in a supercell of 48 atoms whose images lie 11.1 Å apart. There, at one mean-value k-point, away from Γ, VASP relaxed 13 defect structures with PBEsol, and then, with r²SCAN+rVV10, the best at each charge that the defect held. A relaxation stops, often at its first step in the second functional, once it is predicted to gain under 4 meV more in the first or 8 meV in the second, and that gain is counted. One that runs out of steps may have up to 50 meV left. The size correction (after Kumagai and Oba) uses a static permittivity of 12.6 to 16.6 by axis, from our DFT code's perturbation theory with r²SCAN. That functional gives this crystal a direct gap of only 0.27 eV, so the permittivity is a rough one, from a coarse k-mesh that avoids the points of high symmetry. Of two sites it is on the one that is lowest at a charge of +2, by 0.35 eV in PBEsol. Its other charges were started only there, and on another site its levels may differ.", "The remaining notes are on the crystal's structure and ground state.", "r²SCAN+rVV10 puts Cu's and Ag's filled d levels too high, so such a compound's gap is typically 0.6 to 1.1 eV too narrow, and can close.", "With spin–orbit coupling a gap in r²SCAN+rVV10 is usually too narrow, so it needn't be nearer the real one than the gap without."], "caution": "Some of these results are doubtful; see the notes after them.", "structure": {"cell": {"a": 8.51, "b": 8.543, "c": 7.121, "beta": 126.05}, "sites": [["Cu", "4b", 0, 0.2365, 0], ["Hg", "2a", 0.5011, 0, 0.4891], ["Si", "2a", 0.0069, 0, 0.4757], ["Te", "2a", 0.6368, 0, 0.2091], ["Te", "4b", 0.1328, 0.2275, 0.7585], ["Se", "2a", 0.0989, 0, 0.2275]], "relaxed_in": "r²SCAN+rVV10", "starting_structure": "a calculated one from the Open Quantum Materials Database"}, "values": {"host_band_gap_eV": 0.89, "stable_charges": [0, -1], "transition_levels": [{"charges": "0/-1", "above_valence_band_eV": 0.65, "below_conduction_band_eV": 0.24}]}, "ground_state": {"method": "r²SCAN+rVV10", "program": "our DFT code", "energy_above_hull_meV_per_atom": 23, "magnetic_order": "none"}, "notes_on_the_results": {"notes": ["VASP then ran DD-RSH-CAM on four of the defect's structures and on the perfect cell, with the atoms held. Those are the states that were stable in r²SCAN or might become so, and the hybrid hasn't tested any other charge. The valence-band top is the perfect cell's highest level, moved by r²SCAN's step from its k-point to the true top, and the gap of 0.9 eV is DD-RSH-CAM's by our DFT code. Spin–orbit coupling is left out, and may narrow that gap by up to a few tenths of an eV. DD-RSH-CAM's share of exact exchange falls from 100% at short range to 8% at long range, which is the inverse of the crystal's electronic permittivity, and is half way between at 0.4 Å. In our tests DD-RSH-CAM gives Cu₂O its measured gap, but makes those of CuCl, CuBr and CuI 0.5 to 0.8 eV too wide.", "As the Fermi level rises through the gap, the defect's charge goes from 0 to −1. (0/−1) lies 0.65 eV above the valence-band top and 0.24 eV below the conduction-band bottom. No positive state was found to be stable in the gap.", "Counting from the valence-band top, the study from r²SCAN+rVV10's energies, in HSE06's gap of 0.7 eV, has (0/−1) not settled.", "At a charge of 0, one Hg atom nearby moves 3.0 Å, into the empty site, and then has 1 Si at 2.69 Å and 2 Cu at 2.73 to 2.78 Å. At a charge of −1, with one unpaired electron and 53% of the atoms' spin on one Si, one Hg and two Te, one Hg atom nearby moves 2.9 Å, into the empty site, and then has 2 Cu at 2.73 Å and 1 Si at 2.74 Å.", "At a charge of 0 and −1 it has in effect become Hg on Te's site beside a vacancy of Hg. No barrier to that change was calculated, so a plain vacancy may persist, with other levels. Only the nearest neighbours are listed, so longer bonds may be left out."]}, "run_times": {"this_property": ["Our DFT code, r²SCAN DFPT permittivity and Born charges with their ground state (8 atoms, 200 k-points, further k-points of its own for the field's response): 10 s on one H100 GPU.", "Our DFT code, RPA@r²SCAN dielectric matrix at one q-point with its ground state (8 atoms, 4 k-points, 873 empty bands, 150 eV screening cutoff): 23 s on 16 vCPUs (AMD EPYC).", "Our DFT code, DD-RSH-CAM single point, 2 runs (8 atoms, 75 k-points): 1.7 to 2.0 min each on 16 vCPUs (AMD EPYC).", "Our DFT code, DD-RSH-CAM's screened stand-in single point with band energies (8 atoms, 75 k-points, bands at 2 k-points): 2.5 min on 16 vCPUs (AMD EPYC).", "Our DFT code, r²SCAN single point, 2 runs (8 atoms): 12 s (48 k-points) and 28 s (200 k-points) on 4 vCPUs (AMD EPYC).", "Our DFT code, r²SCAN single point with band energies (8 atoms, 5×5×5 k-mesh, bands at 172 k-points): 15 s on 16 vCPUs (AMD EPYC).", "Our DFT code, r²SCAN single point with band energies, 3 runs (8 atoms): from 11 s (100 k-points, bands at 4 k-points) to 20 s (5×5×5 k-mesh, bands at 5 k-points) on 4 vCPUs, summing to 51 s.", "Our DFT code, HSE06 single point with band energies, 2 runs (8 atoms, 75 k-points): 2.1 min (bands at 2 k-points) and 2.1 min (bands at 5 k-points) on 16 vCPUs (AMD EPYC).", "Our DFT code, HSE06 single point (8 atoms, 75 k-points): 81 s on 16 vCPUs (AMD EPYC).", "Our DFT code, r²SCAN DFPT permittivity and Born charges with their ground state (8 atoms, 45 k-points): 13 min on 4 vCPUs (Intel Xeon 6975P-C).", "Our DFT code, r²SCAN DFPT Γ-point phonons with their ground state (8 atoms, 45 k-points): 39 min on 4 vCPUs (AMD EPYC 9R45).", "pydefect, finite-size charge corrections, 14 runs: 2 to 3 s each on 4 vCPUs (AMD EPYC), summing to 32 s.", "Its runs, timed or not, include those on the perfect crystal, and the semilocal search for the defect's structures."]}}